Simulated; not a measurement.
{"formula": "Ba5PdAg2O", "space_group": "Cmc2_1", "property": "plasma frequency and Fermi velocity", "method": {"name": "r²SCAN", "program": "The DFT code and BoltzTraP2 26.3.1", "known_error": "In our tests on 28 metals, its plasma frequencies missed the measured ones by 13% in the median and were mostly too high, most of all in the magnets Fe and FeSn, at 1.7 and 2.6 times the measured."}, "notes": ["BoltzTraP2 interpolated the bands from 1050 irreducible k-points. The sums over the Fermi surface are at 300 K, without spin–orbit coupling. The plasma frequency is Drude's, unscreened. All electrons are taken to have one mean free path λ, which isn't calculated. Correlations that make electrons heavier are left out."], "values": {"plasma_frequency_eV": 1.54, "rms_fermi_velocity_1e5_m_per_s": 2.67, "resistivity_times_mean_free_path_1e-16_ohm_m2": 58.6, "lowest_plasma_frequency_eV": 1.39, "highest_plasma_frequency_eV": 1.71, "resistivity_times_mean_free_path_along_best_axis_1e-16_ohm_m2": 53.1, "resistivity_times_mean_free_path_along_worst_axis_1e-16_ohm_m2": 68.7}, "structure": {"cell": {"a": 4.586, "b": 20.247, "c": 14.324}, "sites": [["Ba", "4a", 0, 0.0047, 0], ["Ba", "4a", 0, 0.1574, 0.2509], ["Ba", "4a", 0, 0.174, 0.6161], ["Ba", "4a", 0, 0.2055, 0.9181], ["Ba", "4a", 0, 0.4671, 0.2272], ["Pd", "4a", 0, 0.3098, 0.2717], ["Ag", "4a", 0, 0.3713, 0.5707], ["Ag", "4a", 0, 0.3844, 0.9203], ["O", "4a", 0, 0.0501, 0.6486]], "relaxed_in": "r²SCAN", "starting_structure": "a calculated one from the Alexandria database"}, "ground_state": {"method": "r²SCAN", "program": "dft", "energy_above_hull_meV_per_atom": 48, "magnetic_order": "none"}, "notes_on_the_results": {"notes": ["The plasma frequency is 1.71 eV along c, 1.51 along b and 1.39 along a, with a root mean square of 1.54. On their own k-mesh, these sums have 0.47 states per eV and atom at the Fermi level.", "The resistivity times λ is 53.1 × 10⁻¹⁶ Ω m² along c, 56.2 along b and 68.7 along a, with a harmonic mean of 58.6."]}, "run_times": {"this_property": ["r²SCAN single point with band energies, 10 runs (18 atoms, 80 k-points): from 21 s (bands at 28 k-points) to 4.2 min (bands at 525 k-points) on 16 vCPUs, summing to 18 min.", "BoltzTraP2, band interpolation and Boltzmann transport, 5 runs (18 atoms, 8 bands): from 3 s (28 irreducible k-points) to 7 s (1,050 irreducible k-points) on 4 vCPUs (AMD EPYC), summing to 19 s.", "Together these used 4.7 vCPU-hours."]}}